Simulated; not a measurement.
{"fragment": "CCHCHC", "formula": "C4H2", "face": "Co(0001)", "about": "Part of a network of reactions for the thermal atomic layer deposition of Co on itself. The slab was cut from the crystal at rev-vdW-DF2's lattice (a = 2.478, c = 4.003 Å), and is 6.0 Å thick, with its lowest 50% of atoms held. It's a magnet in rev-vdW-DF2, with up to 1.7 μB on an atom, and the learned potentials that proposed its structures take no spin. In rev-vdW-DF2's tests of this slab with Cl, CO and an adatom, a finer k-mesh than the energies' moved an energy of adsorption by up to 0.02 eV (1.2%), a wider cell (where the site was the same) by 0.01 eV (0.7%), and more held layers by 0.02 eV (0.9%), where the percentages are of those energies' mean size. r²SCAN+rVV10 makes the clean slab a stronger magnet than rev-vdW-DF2 does (1.80 μB an atom against 1.67), and can stand apart on it: counted from CH₄ and H₂, it puts a C atom 0.67 eV higher, against at most 0.13 on the pure metals without spin.", "method": "Plane-wave PAW DFT. rev-vdW-DF2 made the structures and vibrations, from starts that learned potentials proposed, and r²SCAN+rVV10, optB88-vdW and RPBE are single points on those structures. optB88-vdW is close kin to rev-vdW-DF2, so their agreement shows little, and RPBE has no dispersion, so it binds large fragments too weakly. A star marks what is adsorbed. Each fragment is alone in its cell on a clean face, where a film that grows is crowded and rough. Energies are electronic, with no zero-point energy unless they say so. The slab is Co64, with its lowest 32 atoms held, in a cell of 0.85 nm² by 22.5 Å, with a dipole correction. Its k-mesh is 2×2 shifted for structures and 3×3 shifted for energies, which are extrapolated from a Gaussian smearing of 0.2 eV. Each energy had a search for lower electronic states. rev-vdW-DF2's also tested for a magnet, and the other methods have spin only where it found one. Free molecules and solids were relaxed in rev-vdW-DF2 too, in cells and meshes of their own, and each method has one cutoff for them and the slab. Atoms count as bonded within 1.22 times the sum of their covalent radii plus 0.1 Å, and hollows of different stacking aren't told apart. Wavenumbers are with the slab held still, so by the reduced mass the stretch of a bond to one of its atoms is too low, by up to about half where that atom is much the lighter.", "search": "The learned potential PET-MAD relaxed 112 starts, which were made by docking it at random sites. It then tried 64 changes to the lowest. Another learned potential relaxed 144 more starts. DFT relaxed 2 of the proposed structures.", "known_errors": ["Against 9 binding energies of H, O and small molecules on Ru, Rh and Ir, derived from measurements, the mean absolute error was 0.33 eV (29% of the mean size) in rev-vdW-DF2, 0.49 (43%) in r²SCAN+rVV10, 0.33 (29%) in optB88-vdW and 0.29 (25%) in RPBE. In rev-vdW-DF2, all of them were too strong. RPBE's error is mostly that of NH₃ and two alkanes, which it binds too weakly or not at all. In rev-vdW-DF2, 7 differences between them of over 0.2 eV (0.61 on average) were 25% off, and 100% had the right sign. So rev-vdW-DF2 missed our pass mark (0.2 eV and 25%, with differences under 50% off and 85% right in sign). Trends between faces are barely tested. No measured case had a halogen, a precursor or a large ligand, or was on Mo or a compound.", "A random 75 early fragments were searched again, about three times as hard and from another seed. In rev-vdW-DF2 that found a state over 0.1 eV lower (3% of a mean formation energy) in 6 of them, by at most 0.8 eV. The larger ones among them had had about 50 to 65 starts on PET-MAD, where later ones have 112."], "first_starts_that_became_something_else_on_PET-MAD": {"CHCCHC*": 3, "CCHCC* + H*": 2, "CHCH(C)C*": 2}, "formation_energy_eV": {"reaction": "4 CH4(g) → CCHCHC* + 7 H2(g)", "rev-vdW-DF2": 4.59, "r²SCAN+rVV10": 5.78, "optB88-vdW": 4.71, "RPBE": 6.21, "range": "1.62 eV, 30% of their mean size (1.19 eV without RPBE)", "signs": "agree"}, "in_rev-vdW-DF2": {"bonded": "C to 3 Co (×2); C to 1 Co (×2)", "bonds_to_the_slab_Å": {"C1–Co(s)": [1.83, 1.91, 1.91], "C2–Co(s)": [2.21], "C4–Co(s)": [2.22], "C6–Co(s)": [1.83, 1.91, 1.91]}, "own_bonds_Å": {"C1–C2": 1.42, "C2–H3": 1.09, "C2–C4": 1.46, "C4–H5": 1.09, "C4–C6": 1.42}, "bader_charge_e": -1.02, "bader_charges_e": {"C1": -0.51, "C2": -0.07, "H3": 0.07, "C4": -0.07, "H5": 0.07, "C6": -0.51}, "work_function_eV": {"clean": 5.21, "with_it": 4.75}, "d_band_centre_of_the_bonded_atoms_when_clean_eV": -1.39, "moment_of_the_cell_μB": {"clean": 106.89, "with_it": 102.86}, "largest_move_of_a_slab_atom_Å": 0.09, "wavenumbers_cm-1": "173 244 311 361 401 479 494 503 733 738 812 990 1122 1167 1247 1354 3048 3062", "poses_and_their_eV_above_it_on_the_structures_mesh": [["C to 3 Co (×2); C to 1 Co (×2)", 0.0], ["C to 3 Co (×2); C to 1 Co (×2)", 0.16]], "structure_Å": "C1 0.00 0.00 1.21; C2 0.54 0.94 2.12; H3 -0.04 1.48 2.88; C4 2.00 0.94 2.12; H5 2.58 1.49 2.88; C6 2.55 0.00 1.22; Co(s) -1.24 -0.72 0.08; Co(s) 0.05 1.52 0.05; Co(s) 1.28 -0.77 0.03; Co(s) 2.51 1.51 0.04; Co(s) 3.79 -0.72 0.08"}, "doubts": ["Some of these results are doubtful; see the notes after them."], "notes_on_the_results": {"doubts": ["It changes the cell's moment by -4.0 μB in rev-vdW-DF2, but by -1.8 in r²SCAN+rVV10, so their magnetic states may differ."]}, "run_times": ["a search for a fragment's poses with the learned potential PET-MAD (70 atoms): 604 s on 16 vCPUs (Intel Xeon).", "relaxations with a learned potential, and not DFT (70 atoms): 20 s on one shared H100.", "rev-vdW-DF2 relaxation of a slab, 3 runs (64 to 70 atoms): 82 to 450 s each on 16 vCPUs (AMD EPYC, Intel Xeon).", "rev-vdW-DF2 single point on a slab, with a search for lower electronic states, 3 runs (64 to 70 atoms): 138 to 294 s each on 16 vCPUs (Intel Xeon).", "r²SCAN+rVV10 single point on a slab, with a search for lower electronic states, 2 runs (64 to 70 atoms): 241 to 311 s each on 16 vCPUs (AMD EPYC).", "optB88-vdW single point on a slab, with a search for lower electronic states, 2 runs (64 to 70 atoms): 277 to 278 s each on 16 vCPUs (AMD EPYC, Intel Xeon).", "RPBE single point on a slab, with a search for lower electronic states, 2 runs (64 to 70 atoms): 124 to 261 s each on 16 vCPUs (AMD EPYC, Intel Xeon).", "rev-vdW-DF2 force constants of an adsorbate by finite differences in the DFT code (70 atoms): 844 s on 16 vCPUs (AMD EPYC)."]}